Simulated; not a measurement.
{"step": "Ni(dmap)* → Ni* + dmap*", "abbreviations": {"dmap": "1-dimethylamino-2-propoxide, C5H12NO"}, "face": "Ni(111)", "about": "Part of a network of reactions for the thermal atomic layer deposition of Ni on itself. The slab was cut from the crystal at rev-vdW-DF2's lattice (a = 3.497 Å), and is 6.1 Å thick, with its lowest 50% of atoms held. It's a magnet in rev-vdW-DF2, with up to 0.7 μB on an atom, and the learned potentials that proposed its structures take no spin. In rev-vdW-DF2's tests of this slab with Cl, CO and an adatom, a finer k-mesh than the energies' moved an energy of adsorption by up to 0.01 eV (0.8%), a wider cell (where the site was the same) by 0.007 eV (0.4%), and more held layers by 0.01 eV (0.6%), where the percentages are of those energies' mean size. r²SCAN+rVV10 makes the clean slab a stronger magnet than rev-vdW-DF2 does (0.81 μB an atom against 0.65), and can stand apart on it: counted from CH₄ and H₂, it puts a C atom 0.48 eV higher, against at most 0.13 on the pure metals without spin.", "method": "Plane-wave PAW DFT in our DFT code. rev-vdW-DF2 made the structures and vibrations, from starts that learned potentials proposed, and r²SCAN+rVV10, optB88-vdW and RPBE are single points on those structures. optB88-vdW is close kin to rev-vdW-DF2, so their agreement shows little, and RPBE has no dispersion, so it binds large fragments too weakly. A star marks what is adsorbed. Each fragment is alone in its cell on a clean face, where a film that grows is crowded and rough. Energies are electronic, with no zero-point energy unless they say so. The slab is Ni64, with its lowest 32 atoms held, in a cell of 0.85 nm² by 22.5 Å, with a dipole correction. Its k-mesh is 2×2 shifted for structures and 3×3 shifted for energies, which are extrapolated from a Gaussian smearing of 0.2 eV. Each energy had a search for lower electronic states. rev-vdW-DF2's also tested for a magnet, and the other methods have spin only where it found one. Wavenumbers are with the slab held still, so by the reduced mass the stretch of a bond to one of its atoms is too low, by up to about half where that atom is much the lighter. Reactants and products are each at their lowest found, and apart, from runs that aren't among those timed here. Atoms count as bonded within 1.22 times the sum of their covalent radii plus 0.1 Å, and hollows of different stacking aren't told apart.", "search": "The learned potential PET-MAD began 32 scans, and refined the lowest, which it also tried at 24 other places. Another learned potential climbed from 32 copies of the lowest tops. A second search began from a low pose of Ni(dmap)* that DFT had relaxed. DFT tried 5 of the lowest paths, and a lower one may exist. Moves between sites and conformers are taken to be faster than the step. One calculator jumped between all these structures, which is the likely cause of any warning on its trajectory's energy.", "known_errors": ["Against 15 barriers of small molecules on Ru, Rh, Ir and NiAl, derived from measurements (three are those of functionals that match molecular beams, one of them RPBE), the mean absolute error was 0.41 eV (46% of the mean size) in rev-vdW-DF2, 0.50 (55%) in r²SCAN+rVV10, 0.35 (39%) in optB88-vdW and 0.16 (18%) in RPBE. On average rev-vdW-DF2 put the 7 from the gas 0.56 eV (77%) too low, the 5 splittings on the surface 0.29 eV (31%) too low and the 3 recombinations 0.28 eV (22%) too high. In rev-vdW-DF2, 29 differences between them of over 0.2 eV (0.87 on average) were 58% off, and 86% had the right sign. So rev-vdW-DF2 missed our pass mark (0.2 eV and 25%, with differences under 50% off and 85% right in sign). RPBE met it. Trends between faces are barely tested. No measured case had a halogen, a precursor or a large ligand, or was on Mo or a silicide.", "In all 26 whole reactions that were checked against tabulated enthalpies (of metal halides, carbonyls and RuO₄), all four methods put the way from the gaseous precursor to the film too far uphill, by a mean 1.6 to 1.9 eV a molecule (47% to 57% of the mean size). Their spread doesn't show this error, and how it's shared among the steps is unknown.", "A random 162 steps were searched again on PET-MAD alone, about three times as hard and from another seed. In rev-vdW-DF2 its top was over 0.1 eV lower (about 14% of a typical barrier) in 24, and that much higher in 11. Only 10 of the lower ones were converged saddles that lead to the products, and those were at most 0.5 eV lower.", "As a test of the program alone, VASP made r²SCAN+rVV10 single points on the same structures for 1099 steps of smaller fragments without spin. Its barriers differed from our DFT code's by a mean 0.004 eV (0.6% of their mean size), and by at most 0.03."], "top_above_the_reactants_eV": {"r²SCAN+rVV10": 0.36, "optB88-vdW": 0.56, "RPBE": 1.17}, "reaction_energy_eV": {"rev-vdW-DF2": 0.31, "r²SCAN+rVV10": 0.21, "optB88-vdW": 0.31, "RPBE": 0.78, "range": "0.57 eV, 142% of their mean size (0.10 eV without RPBE)", "signs": "agree"}, "rates": {"about": "By transition-state theory, at kT/h over the highest in free energy of the top and the two sides, with no tunnelling, diffusion or count of equivalent paths. Where two fragments meet, a constant is per site, and is to be multiplied by both coverages. The adsorbate's atoms vibrate harmonically on a rigid slab, with imaginary modes and those under 50 cm⁻¹ raised to that, which understates the entropy of what is loosely bound.", "°C": [200, 300, 400], "forward": {"rev-vdW-DF2_zero_point_change_to_the_top_eV": -0.03, "rev-vdW-DF2_prefactor_over_the_top_at_300_°C_per_s": "3.6e+11", "log10_rate_constant_per_s": {"rev-vdW-DF2": [6.1, 7.0, 7.7], "r²SCAN+rVV10": [8.0, 8.6, 9.0], "optB88-vdW": [5.9, 6.9, 7.6], "RPBE": [-0.6, 1.5, 3.0], "range": [8.6, 7.1, 6.0], "range_without_RPBE": [2.1, 1.7, 1.4]}}, "backward": {"rev-vdW-DF2_zero_point_change_to_the_top_eV": -0.03, "rev-vdW-DF2_prefactor_over_the_top_at_300_°C_per_s": "1.3e+12", "log10_rate_constant_per_s": {"rev-vdW-DF2": [10.0, 10.3, 10.6], "r²SCAN+rVV10": [10.7, 11.0, 11.1], "optB88-vdW": [9.8, 10.2, 10.5], "RPBE": [8.3, 8.9, 9.4], "range": [2.4, 2.1, 1.7], "range_without_RPBE": [0.9, 0.8, 0.6]}}}, "in_rev-vdW-DF2": {"apart": {"Ni(dmap)*": "Ni to 3 Ni; O to 1 Ni", "Ni*": "Ni to 3 Ni", "dmap*": "O to 3 Ni; N to 1 Ni"}, "along_the_path": {"top": {"eV_against_the_top_on_the_structures_mesh": 0.0, "parting_Ni1–C2_Å": 2.6, "bonded": "Ni to 3 Ni; O to 3 Ni; N to 1 Ni"}, "after": {"eV_against_the_top_on_the_structures_mesh": -0.12, "parting_Ni1–C2_Å": 3.54, "bonded": "Ni to 3 Ni; O to 3 Ni; N to 1 Ni"}}, "at_the_top": {"bonds_to_the_slab_Å": {"Ni1–Ni(s)": [2.26, 2.3, 2.35], "O8–Ni(s)": [1.94, 2.01, 2.02], "N12–Ni(s)": [2.2]}, "own_bonds_Å": {"C2–C6": 1.53, "C6–O8": 1.43, "C6–C9": 1.53, "C9–N12": 1.48, "N12–C13": 1.48, "N12–C17": 1.48}, "bader_charge_e": -0.44, "bader_charges_e": {"Ni1": 0.07, "C2": -0.01, "C6": 0.52, "O8": -1.06, "C9": 0.29, "N12": -0.92, "C13": 0.28, "C17": 0.28}, "work_function_eV": {"clean": 5.33, "with_it": 3.41}, "d_band_centre_of_the_bonded_atoms_when_clean_eV": -1.46, "moment_of_the_cell_μB": {"clean": 41.45, "with_it": 42.14}, "largest_move_of_a_slab_atom_Å": 0.24, "wavenumbers_cm-1": "56 72 89 96 115 154 178 199 208 214 243 298 318 325 340 381 413 453 477 515 548 823 839 879 922 987 1000 1030 1044 1074 1093 1149 1160 1217 1268 1276 1286 1304 1360 1378 1392 1396 1412 1418 1421 1433 1442 1470 2607 2845 2862 2870 2904 2932 2960 2964 2976 3001 3006 3012", "structure_Å": "Ni1 0.00 0.00 1.77; C2 -1.26 1.70 3.27; H3 -1.21 1.78 4.36; H4 -0.43 2.27 2.82; H5 -1.18 0.60 3.05; C6 -2.60 2.22 2.74; H7 -2.85 3.15 3.29; O8 -2.53 2.57 1.36; C9 -3.66 1.14 2.98; H10 -3.74 1.00 4.08; H11 -3.30 0.20 2.54; N12 -5.01 1.39 2.43; C13 -5.55 2.67 2.95; H14 -6.58 2.80 2.59; H15 -4.96 3.51 2.57; H16 -5.54 2.67 4.06; C17 -5.88 0.30 2.93; H18 -6.90 0.43 2.54; H19 -5.91 0.31 4.04; H20 -5.50 -0.67 2.58; Ni(s) -1.28 -0.90 0.02; Ni(s) 1.21 -0.89 0.02; Ni(s) 0.00 1.30 -0.08; Ni(s) -2.50 1.19 -0.01; Ni(s) -3.79 3.43 0.05; Ni(s) -1.24 3.44 0.07; Ni(s) -5.03 1.27 0.24"}}, "notes": ["Another path has a saddle in rev-vdW-DF2, at +0.32 eV from this top."], "run_times": ["a search for a fragment's poses with the learned potential PET-MAD (84 atoms): 771 s on 16 vCPUs (Intel Xeon).", "a search for a step's saddles with the learned potential PET-MAD, 2 runs (84 atoms): 3,027 to 7,138 s each on 16 vCPUs (Intel Xeon).", "rev-vdW-DF2 search for a saddle and its ends in our DFT code, with the learned potential PET-MAD choosing the steps, 3 runs (84 atoms): 485 to 2,711 s each on 16 vCPUs (AMD EPYC, Intel Xeon).", "rev-vdW-DF2 relaxation of a slab in our DFT code (64 atoms): 78 s on 16 vCPUs (AMD EPYC).", "rev-vdW-DF2 single point on a slab in our DFT code, with a search for lower electronic states, 3 runs (64 to 84 atoms): 145 to 413 s each on 16 vCPUs (AMD EPYC, Intel Xeon).", "r²SCAN+rVV10 single point on a slab in our DFT code, with a search for lower electronic states, 2 runs (64 to 84 atoms): 550 to 1,083 s each on 16 vCPUs (Intel Xeon).", "optB88-vdW single point on a slab in our DFT code, with a search for lower electronic states, 2 runs (64 to 84 atoms): 158 to 322 s each on 16 vCPUs (AMD EPYC, Intel Xeon).", "RPBE single point on a slab in our DFT code, with a search for lower electronic states, 2 runs (64 to 84 atoms): 114 to 316 s each on 16 vCPUs (AMD EPYC, Intel Xeon).", "searches for saddles and their ends with a learned potential, and not DFT (84 atoms): 18 s on one shared H100.", "rev-vdW-DF2 force constants of an adsorbate by finite differences in our DFT code, 4 runs (84 atoms): 525 to 2,257 s each on 16 vCPUs (AMD EPYC, Intel Xeon)."]}